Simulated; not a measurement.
{"film": "amorphous In–Zn oxide (In:Zn = 5:1)", "defect": "one added O", "series": "Added O atoms in amorphous In–Zn oxide (In:Zn = 5:1), from site to site", "method": "Plane-wave PAW DFT in our DFT code, at the one k-point (¼, ¼, ¼) and at the film's own fixed lattice. r²SCAN found the structures, with the middle of a smooth cutoff at 330 eV in the searches and then at 540 eV. HSE06, DD-PBE0 and HISS are single points at those structures, at 510 eV. DD-PBE0 has 1/ε∞ = 0.244 of exact exchange, by the film's calculated ε∞, and HISS is a double range-separated hybrid. An even number of electrons was relaxed without spin, and then tested for a lower magnetic state in r²SCAN, but in the hybrids only at a peroxide's saddles with a narrow gap. \"HSE06, relaxed\" is no single point, but has each structure converged again in HSE06. At each charge DFT relaxed starting structures about the site. Where a first round of those gave a form of the wanted sort, with an even number of electrons, a learned potential proposed more. The lowest form of that sort was taken, which needn't be the lowest in the cell. Where hops were searched, it then settled, step by step, into any lower minimum that it reaches with its charge kept, either over less than 0.2 eV or, if that minimum is no hop away, by a way no higher than its lowest hop. The film wasn't annealed about it. At −2 the added O is an oxide ion like the rest, and is taken to be the one that is left over when all O are matched to the perfect film's sites by the least movement. At 0 two O are bonded, as a peroxide. The first starts lay within about 3.5 Å of the chosen O, and were followed wherever they relaxed to. The charge −1, which has one hole within 4.2 Å of the added O, was searched from their forms. A single hole counts as trapped if two atoms have at least 0.45 of its spin in r²SCAN, by Hirshfeld's moments. r²SCAN tends to spread a hole, and to distort the film too little about it. It may find none where a hybrid would, and the hybrids' single points may bind one too weakly. That, or a missed form, would make the correlation energy U too low. So a hole was also relaxed in HSE06 directly, with the metals pushed back from one O near the defect, and the spin set there. It began from r²SCAN's lowest minimum, or from the form with no hole, and r²SCAN's starts may include its result. In \"HSE06, relaxed\", levels and comparisons between sites take the lower of the two forms, unless that hole went over 4.2 Å away. Where it's over 0.1 eV the lower, those comparisons leave out the other methods' values that involve this charge, as a film's means always do. They leave out those values in every method where HSE06's hole didn't stay at the defect, and r²SCAN's lies over 0.2 eV above one that spread or went elsewhere. A formation energy has the Fermi level at the same method's conduction edge, counts O from ½O₂ at rest, and has Kumagai and Oba's correction for a charge's images. A level (q/q′) is the Fermi level at which those charges' lowest forms tie. Unless they say otherwise, levels are counted from the same method's conduction edge in the perfect cell, with its atoms at rest, so a positive one is in the band. The valence edge is that cell's highest filled level, and a level under it means that the holes would rather be in the band. Two charges' forms may lie at different places, and what is calculated from both then includes the energy of that move. The edges are from a 2×2×2 mesh through Γ. Electrons that spread over more than a quarter of the atoms are the band's, and give no value. Atoms' charges and spins, lengths and harmonic wavenumbers are r²SCAN's, the last with all but the defect's own atoms held. A free energy adds the ideal gases, those atoms' modes and an O₂'s spin states, less the chosen O's three modes for each O of the film that those atoms include or replace, and no other change in the film's vibrations or edges. To see whether the glass itself had relaxed, each of r²SCAN's forms was undone and relaxed, which can miss a gain. A form one hop away wasn't, and may include one. It's the end of a hop that was recorded, and others may end lower. In, Ga and Zn count as bonded to O, F or N within 2.65, 2.35 and 2.5 Å, and to Cl within 0.35 more. Two anions are bonded within 2.1 Å, or 2.3 with Cl. A metal's count of O leaves out an added O₂. Its bond to O is broken or made if it passes that length by 0.15 Å on both sides. Coordinates are in Å from the middle of the defect's anions, or from the O that has most of a lone hole, as are a form's distances to the chosen site and to other forms. The film's change leaves out any atom that is added or taken out, with its bonds.", "film's_making": "The film is modelled by 7 cubic, periodic and stoichiometric cells of 174 atoms, with no surface and no hydrogen of their own. A learned potential cooled each from a melt, at 30 K/ps from 1,900 to 700 K, at no pressure. Most compositions were cooled more slowly, but those like this one then tend to crystallise. 1 more of this film's cells was dropped for beginning to crystallise. r²SCAN relaxed the cells to zero pressure, though a cube keeps a shear stress of about 1 GPa, and aged them: it put a vacancy (neutral, and +2) or a proton at each O, or a hydride beside each metal atom, relaxed, undid that and relaxed again, and kept any form that was over 0.04 eV lower with no O–O or metal–metal bond. A wider search can still find lower ones. A sputtered or ALD film isn't made so, and its structure may differ.", "known_errors": "At 30 sites of ten such defects in three compositions, r²SCAN's search was repeated with up to twice the starts and other random shakes. Of their 55 forms, 51 kept their energy within 0.05 eV. The other four differed by 0.3 to 0.5 eV (20 to 35% of r²SCAN's mean gap), two each way, so a search can miss a lower form. In cells four times as large, relaxed again in r²SCAN at the lower cutoff and with no new search, 55 formation energies moved by 0.13 eV, and 39 levels by 0.12 (root mean squares; both about 9% of that gap). Those of charged added O, of two holes and of two trapped electrons moved by up to 0.5. At the same structures, 16 r²SCAN levels differed in VASP by 0.04 eV, and 47 formation energies by 0.08 (root mean squares; 3 and 6% of that gap). From each method's conduction edge, 27 two-electron levels of added O, and of N, F or Cl in an O's place, lay on average 0.60 eV higher in r²SCAN than in the RPA with G₀W₀'s edge, and 0.42 higher in HSE06 (20 and 14% of G₀W₀'s gap). DD-PBE0's and HISS's differed from the RPA's by 2 and 4% of it (root mean squares).", "lab_check": "No energy or level of this defect in an amorphous film was compared with a measurement, so those and their trends with composition are unchecked. We found no sound measured energy of a peroxide of In, Ga or Zn. In crystals, the enthalpies of making Li₂O₂, SrO₂ and BaO₂ from their metals' oxides and O₂ were compared with measured ones, at 298 K and with r²SCAN's harmonic modes. HSE06's were too high by 0.29 eV for each added O (a root mean square; 49% of their size), which misses our bar of 0.2 eV, DD-PBE0's by 49%, HISS's by 41% and r²SCAN's by 27%. HSE06's changes between metals were off by 17% of the measured changes, within our bar of 50%. HSE06's gap of amorphous InGaZnO₄ is 21% under measured ones, and DD-PBE0's and HISS's are 8 to 9% over.", "cell": {"atoms": "In60 Zn12 O102", "side_Å": 13.31, "film's_density_g/cm³": 6.63}, "site": "cell 2, site 81, an O that was chosen at random, apart from its cell's others", "cell's_gap_eV": {"r²SCAN": 0.89, "HSE06": 1.91, "DD-PBE0": 2.54, "HISS": 2.81, "HSE06, relaxed": 1.98}, "calculated_static_permittivity_in_the_correction": 15.4, "charges": [{"charge": "0", "starting_structures": "45", "it_is": "a peroxide ion", "bonds": ["O–O at 1.464 Å"], "its_anions": [{"atom": "O", "its_metals_(and_how_many_O_each_has)": "In at 2.11 Å (5 O), In at 2.27 Å (6 O)", "Bader_charge_e": -0.68}, {"atom": "O", "its_metals_(and_how_many_O_each_has)": "Zn at 2.15 Å (4 O), In at 2.23 Å (5 O), In at 2.23 Å (6 O)", "Bader_charge_e": -0.73}], "from_the_chosen_site_Å": 3.06, "film's_change": {"furthest_move": "In by 0.36 Å", "bonds_broken": "2 In–O"}, "atoms_within_3.5_Å_xyz": "O 0.58 -0.29 0.34; O -0.58 0.29 -0.34; In 0.32 -2.38 0.42; In -1.89 1.35 1.11; Zn -2.24 -0.98 -0.88; In -0.09 1.88 -1.82; O -1.73 -2.01 0.65; O 1.86 1.68 -1.09; In 2.56 0.78 0.66; O 1.10 -2.16 -1.72; O 1.37 2.09 1.80; O -1.08 0.61 2.84; O -1.00 2.97 -0.07; In 2.32 -0.38 -2.23; O 0.57 0.21 -3.23; O 2.75 -1.22 1.35; O -3.38 0.49 -0.19", "its_own_atoms'_wavenumbers_cm⁻¹": [898, 563, 433, 366, 283, 214], "formation_energy_eV": {"r²SCAN": 0.38, "HSE06": 0.45, "DD-PBE0": 0.45, "HISS": 0.21, "HSE06, relaxed": 0.47}, "to_add_for_a_free_energy_eV": {"against": "0.2 bar of O₂"}}, {"charge": "−1", "starting_structures": "7", "its_anions": [{"atom": "O", "its_metals_(and_how_many_O_each_has)": "Zn at 2.02 Å (5 O), In at 2.31 Å (6 O), In at 2.32 Å (6 O), In at 2.41 Å (6 O)", "Bader_charge_e": -1.15, "spin": 0.29}], "atoms_with_at_least_0.1_of_the_hole's_spin": [{"atom": "O", "its_metals_(and_how_many_O_each_has)": "Zn at 2.02 Å (5 O), In at 2.31 Å (6 O), In at 2.32 Å (6 O), In at 2.41 Å (6 O)", "Bader_charge_e": -1.15, "spin": 0.29, "is_the_defect's_own_atom": true}, {"atom": "O", "its_metals_(and_how_many_O_each_has)": "Zn at 1.94 Å (5 O), Zn at 1.95 Å (4 O), In at 2.07 Å (6 O)", "Bader_charge_e": -1.14, "spin": 0.22, "from_the_first_Å": 2.66, "is_the_defect's_own_atom": false}, {"atom": "Zn", "Bader_charge_e": 1.4, "spin": 0.12, "from_the_first_Å": 2.02, "is_the_defect's_own_atom": false}, {"atom": "O", "its_metals_(and_how_many_O_each_has)": "Zn at 2.02 Å (5 O), Zn at 2.03 Å (5 O), Zn at 2.06 Å (4 O), In at 2.24 Å (6 O)", "Bader_charge_e": -1.22, "spin": 0.12, "from_the_first_Å": 3.98, "is_the_defect's_own_atom": false}], "from_the_chosen_site_Å": 7.13, "film's_change": {"furthest_move": "O by 1.10 Å", "move_over_0.5_Å": "2 O", "bonds_broken": "1 In–O", "bonds_made": "1 In–O"}, "atoms_within_3.5_Å_xyz": "O 0.00 0.00 0.00; Zn -1.57 -0.88 0.93; In 0.49 -2.13 -0.73; In 0.43 0.87 -2.11; In 0.93 2.05 0.85; O 2.11 1.34 -0.77; O -0.43 -0.81 2.50; O -1.60 -2.11 -0.79; O 0.72 -1.21 -2.57; O -0.35 2.76 -0.95; O -2.93 0.21 -0.13; O 2.46 -1.99 0.15; O -0.81 2.47 1.91; O -1.67 0.92 -2.63; In -2.32 2.14 -0.86; In 3.25 -0.14 0.73; O 2.42 1.11 2.09", "formation_energy_eV": {"r²SCAN": 0.26, "HSE06": 0.87, "DD-PBE0": 0.58, "HISS": 0.47, "HSE06, relaxed": 0.61}, "of_which_the_images'_correction_in_r²SCAN_eV": 0.08, "the_hole_as_it_relaxed_in_HSE06_directly,_with_that_method's_lengths_and_spins": {"its_anions": [{"atom": "O", "its_metals_(and_how_many_O_each_has)": "In at 2.34 Å (6 O), In at 2.35 Å (6 O), In at 2.37 Å (6 O)", "spin": 0.75}], "atoms_with_at_least_0.1_of_the_hole's_spin": [{"atom": "O", "its_metals_(and_how_many_O_each_has)": "In at 2.34 Å (6 O), In at 2.35 Å (6 O), In at 2.37 Å (6 O)", "spin": 0.75, "is_the_defect's_own_atom": true}, {"atom": "O", "its_metals_(and_how_many_O_each_has)": "In at 2.10 Å (6 O), In at 2.11 Å (6 O), In at 2.20 Å (6 O), In at 2.48 Å (5 O)", "spin": 0.1, "from_the_first_Å": 2.39, "is_the_defect's_own_atom": false}], "from_the_chosen_site_Å": 6.9, "from_the_other_charges'_forms_Å": {"0": 7.1, "−2": 0.3}, "film's_change": {"furthest_move": "O by 1.12 Å", "move_over_0.5_Å": "2 O", "bonds_broken": "1 In–O", "bonds_made": "1 In–O"}, "formation_energy_eV": {"HSE06, relaxed": 0.68}}}, {"charge": "−2", "starting_structures": "39", "it_is": "an oxide ion", "its_anions": [{"atom": "O", "its_metals_(and_how_many_O_each_has)": "Zn at 2.14 Å (5 O), In at 2.20 Å (6 O), In at 2.23 Å (6 O), In at 2.27 Å (6 O)", "Bader_charge_e": -1.3}], "from_the_chosen_site_Å": 7.11, "film's_change": {"furthest_move": "O by 1.19 Å", "move_over_0.5_Å": "2 O", "bonds_broken": "2 In–O", "bonds_made": "1 In–O"}, "atoms_within_3.5_Å_xyz": "O 0.00 0.00 0.00; Zn -1.65 -0.83 1.09; In 0.45 -2.09 -0.54; In 0.47 0.76 -2.05; In 0.91 1.90 0.85; O 2.16 1.32 -0.76; O -0.43 -0.80 2.63; O -1.62 -2.20 -0.69; O -0.35 2.72 -0.88; O 0.76 -1.34 -2.46; O -2.98 0.15 -0.09; O -1.65 0.82 -2.56; In -2.31 2.05 -0.80; O -0.75 2.36 2.03; O 2.46 -2.05 0.24; O 2.37 1.00 2.21; In 3.28 -0.21 0.85", "its_own_atoms'_wavenumbers_cm⁻¹": [456, 412, 305], "highest_filled_Kohn–Sham_level,_where_it's_over_the_valence_edge_and_lies_at_the_defect,_from_the_conduction_edge_eV": {"r²SCAN": -0.33, "HSE06": -1.34, "DD-PBE0": -1.98, "HISS": -2.19, "HSE06, relaxed": -1.45}, "formation_energy_eV": {"r²SCAN": -0.12, "HSE06": -0.13, "DD-PBE0": -0.71, "HISS": -1.17, "HSE06, relaxed": -0.19}, "of_which_the_images'_correction_in_r²SCAN_eV": 0.32, "to_add_for_a_free_energy_eV": {"against": "0.2 bar of O₂", "100 °C": 0.38}}], "between_the_charges'_forms_in_r²SCAN_Å": {"0 and −1": 7.3, "0 and −2": 7.2, "−1 and −2": 0.1}, "levels_from_the_conduction_edge_eV": {"(0/−2)": {"r²SCAN": -0.25, "HSE06": -0.29, "DD-PBE0": -0.58, "HISS": -0.69, "HSE06, relaxed": -0.33}, "(0/−1)": {"r²SCAN": -0.12, "HSE06": 0.41, "DD-PBE0": 0.13, "HISS": 0.26, "HSE06, relaxed": 0.14}, "(−1/−2)": {"r²SCAN": -0.38, "HSE06": -1.0, "DD-PBE0": -1.29, "HISS": -1.64, "HSE06, relaxed": -0.8}}, "those_levels_over_the_valence_edge_eV": {"(0/−2)": {"r²SCAN": 0.64, "HSE06": 1.62, "DD-PBE0": 1.96, "HISS": 2.12, "HSE06, relaxed": 1.65}, "(0/−1)": {"r²SCAN": 0.78, "HSE06": 2.33, "DD-PBE0": 2.67, "HISS": 3.07, "HSE06, relaxed": 2.12}, "(−1/−2)": {"r²SCAN": 0.51, "HSE06": 0.91, "DD-PBE0": 1.25, "HISS": 1.17, "HSE06, relaxed": 1.18}}, "correlation_energy_U,_the_second_electron's_level_less_the_first's_eV": {"r²SCAN": -0.27, "HSE06": -1.41, "DD-PBE0": -1.42, "HISS": -1.9, "HSE06, relaxed": -0.94}, "stablest_of_these_charges_at_the_conduction_edge,_before_any_hop": {"r²SCAN": "−2", "HSE06": "−2", "DD-PBE0": "−2", "HISS": "−2", "HSE06, relaxed": "−2"}, "those_methods_agree_on_it": true, "note_on_the_runs": "A run of rough relaxations has up to four, with the time of all and the steps of the longest.", "run_times": ["rough r²SCAN relaxations of a search, in our DFT code, 33 runs (174 to 175 atoms): 180 to 1,323 s each on 4 vCPUs (AMD EPYC, Intel Xeon).", "relaxations with a learned potential, and not DFT, 2 runs (175 atoms): 8 s each on one shared H100.", "r²SCAN relaxation and single point, in our DFT code, 6 runs (174 to 175 atoms): 211 to 961 s each on 8 vCPUs (AMD EPYC, AMD EPYC 9755).", "single points in HSE06, DD-PBE0, HISS, with the search for lower states, in our DFT code, 3 runs (175 atoms): 44 to 170 s each on one H100.", "HSE06 relaxation and single point, in our DFT code, 4 runs (175 atoms): 22 to 68 s each on one H100.", "r²SCAN force constants by finite differences, in our DFT code, 3 runs (174 to 175 atoms): 245 to 462 s each on 8 vCPUs (AMD EPYC).", "the molecule O₂ in each method, in our DFT code (2 atoms): 76 s on one H200.", "rough r²SCAN relaxations of a search, in our DFT code (174 atoms): 39 s on 8 vCPUs (AMD EPYC).", "single points in HSE06, DD-PBE0, HISS, with the search for lower states, in our DFT code (174 atoms): 1,539 s on 16 vCPUs (Intel Xeon).", "HSE06 relaxation and single point, in our DFT code (174 atoms): 1,966 s on 16 vCPUs (Intel Xeon).", "single points in r²SCAN, HSE06, DD-PBE0, HISS, with the search for lower states, in our DFT code (174 atoms): 3,506 s on 32 vCPUs (AMD EPYC).", "single points in HSE06, with the search for lower states, in our DFT code (174 atoms): 49 s on one H100."]}